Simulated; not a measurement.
{"step": "SiI2N(C(CH3)(NCH(CH3)2))(CH(CH3)2)* → iPr-amd* + SiI2*", "abbreviations": {"iPr-amd": "N,N'-diisopropylacetamidinate, C8H17N2"}, "face": "CoSi₂(111)", "about": "Part of a network of reactions for the thermal atomic layer deposition of CoSi2 on itself. The slab was cut from the crystal at rev-vdW-DF2's lattice (a = 5.349 Å), and is 10.7 Å thick, with its lowest 50% of atoms held and Si outermost. In rev-vdW-DF2 it had the lowest surface energy of 18 endings of 9 low-index faces that aren't polar, each in its smallest cell, at chemical potentials midway between those of the film's equilibria with its two neighbouring solids. In rev-vdW-DF2's tests of this slab with Cl, CO and an adatom, a finer k-mesh than the energies' moved an energy of adsorption by up to 0.02 eV (1.6%), a wider cell (where the site was the same) by 0.01 eV (1.2%), and more held layers by 0.09 eV (7.5%), where the percentages are of those energies' mean size.", "method": "Plane-wave PAW DFT in our DFT code. rev-vdW-DF2 made the structures and vibrations, from starts that learned potentials proposed, and r²SCAN+rVV10, optB88-vdW and RPBE are single points on those structures. optB88-vdW is close kin to rev-vdW-DF2, so their agreement shows little, and RPBE has no dispersion, so it binds large fragments too weakly. A star marks what is adsorbed. Each fragment is alone in its cell on a clean face, where a film that grows is crowded and rough. Energies are electronic, with no zero-point energy unless they say so. The slab is Co48Si96, with its lowest 72 atoms held, in a cell of 1.49 nm² by 30 Å, with a dipole correction. Its k-mesh is 2×2 shifted for structures and 3×3 shifted for energies, which are extrapolated from a Gaussian smearing of 0.2 eV. Each energy had a search for lower electronic states. rev-vdW-DF2's also tested for a magnet, and the other methods have spin only where it found one. Wavenumbers are with the slab held still, so by the reduced mass the stretch of a bond to one of its atoms is too low, by up to about half where that atom is much the lighter. Reactants and products are each at their lowest found, and apart, from runs that aren't among those timed here. Atoms count as bonded within 1.22 times the sum of their covalent radii plus 0.1 Å, and hollows of different stacking aren't told apart.", "search": "The learned potential PET-MAD began 18 scans and 40 guesses with the bonds half made, and refined the lowest, which it also tried at 24 other places. Another learned potential climbed from 32 copies of the lowest tops. DFT tried 3 of the lowest paths, and a lower one may exist. Moves between sites and conformers are taken to be faster than the step. One calculator jumped between all these structures, which is the likely cause of any warning on its trajectory's energy.", "known_errors": ["Against 15 barriers of small molecules on Ru, Rh, Ir and NiAl, derived from measurements (three are those of functionals that match molecular beams, one of them RPBE), the mean absolute error was 0.41 eV (46% of the mean size) in rev-vdW-DF2, 0.50 (55%) in r²SCAN+rVV10, 0.35 (39%) in optB88-vdW and 0.16 (18%) in RPBE. On average rev-vdW-DF2 put the 7 from the gas 0.56 eV (77%) too low, the 5 splittings on the surface 0.29 eV (31%) too low and the 3 recombinations 0.28 eV (22%) too high. In rev-vdW-DF2, 29 differences between them of over 0.2 eV (0.87 on average) were 58% off, and 86% had the right sign. So rev-vdW-DF2 missed our pass mark (0.2 eV and 25%, with differences under 50% off and 85% right in sign). RPBE met it. Trends between faces are barely tested. No measured case had a halogen, a precursor or a large ligand, or was on Mo or a silicide.", "A random 162 steps were searched again on PET-MAD alone, about three times as hard and from another seed. In rev-vdW-DF2 its top was over 0.1 eV lower (about 14% of a typical barrier) in 24, and that much higher in 11. Only 10 of the lower ones were converged saddles that lead to the products, and those were at most 0.5 eV lower.", "As a test of the program alone, VASP made r²SCAN+rVV10 single points on the same structures for 1099 steps of smaller fragments without spin. Its barriers differed from our DFT code's by a mean 0.004 eV (0.6% of their mean size), and by at most 0.03."], "outcome": "The top is a saddle that was converged on DFT's forces, with a negative curvature along its mode. DFT relaxations from its two sides gave the structures before and after it. Those could stop at 0.05 eV/Å, so either may be a shelf and no true minimum.", "top_above_the_reactants_eV": {"rev-vdW-DF2": 0.83, "r²SCAN+rVV10": 0.79, "optB88-vdW": 0.9, "RPBE": 0.99, "range": "0.20 eV, 23% of their mean size (0.11 eV without RPBE)"}, "reaction_energy_eV": {"rev-vdW-DF2": -0.17, "r²SCAN+rVV10": -0.42, "optB88-vdW": -0.06, "RPBE": -0.21, "range": "0.36 eV, 167% of their mean size (0.36 eV without RPBE)", "signs": "agree"}, "rates": {"about": "By transition-state theory, at kT/h over the highest in free energy of the top and the two sides, with no tunnelling, diffusion or count of equivalent paths. Where two fragments meet, a constant is per site, and is to be multiplied by both coverages. The adsorbate's atoms vibrate harmonically on a rigid slab, with imaginary modes and those under 50 cm⁻¹ raised to that, which understates the entropy of what is loosely bound.", "°C": [200, 300, 400], "forward": {"rev-vdW-DF2_zero_point_change_to_the_top_eV": -0.04, "rev-vdW-DF2_prefactor_over_the_top_at_300_°C_per_s": "4.7e+12", "log10_rate_constant_per_s": {"rev-vdW-DF2": [4.2, 5.7, 6.8], "r²SCAN+rVV10": [4.7, 6.1, 7.1], "optB88-vdW": [3.5, 5.1, 6.3], "RPBE": [2.5, 4.3, 5.6], "range": [2.2, 1.8, 1.5], "range_without_RPBE": [1.2, 1.0, 0.8]}}, "backward": {"rev-vdW-DF2_zero_point_change_to_the_top_eV": 0.0, "rev-vdW-DF2_prefactor_over_the_top_at_300_°C_per_s": "3.2e+12", "log10_rate_constant_per_s": {"rev-vdW-DF2": [1.9, 3.7, 5.0], "r²SCAN+rVV10": [-0.3, 1.9, 3.5], "optB88-vdW": [2.2, 4.0, 5.3], "RPBE": [-0.3, 2.0, 3.6], "range": [2.5, 2.1, 1.8], "range_without_RPBE": [2.5, 2.1, 1.8]}}}, "in_rev-vdW-DF2": {"apart": {"SiI2N(C(CH3)(NCH(CH3)2))(CH(CH3)2)*": "N to 1 Si; Si to 1 Co and 2 Si", "iPr-amd*": "N to 1 Si; N to 1 Co and 1 Si", "SiI2*": "Si to 1 Co and 1 Si"}, "along_the_path": {"before": {"eV_against_the_top_on_the_structures_mesh": -0.13, "parting_N17–Si28_Å": 1.97, "bonded": "N to 1 Co; N to 1 Si; Si to 1 Co and 2 Si"}, "top": {"eV_against_the_top_on_the_structures_mesh": 0.0, "parting_N17–Si28_Å": 2.38, "bonded": "N to 1 Co; N to 1 Si; Si to 1 Co and 2 Si"}, "after": {"eV_against_the_top_on_the_structures_mesh": -0.47, "parting_N17–Si28_Å": 3.56, "bonded": "N to 1 Co; N to 1 Si; Si to 1 Co and 1 Si"}}, "at_the_top": {"bonds_to_the_slab_Å": {"N6–Co(s)": [2.02], "N17–Si(s)": [1.95], "Si28–Co(s)": [2.17], "Si28–Si(s)": [2.69, 2.8]}, "own_bonds_Å": {"C1–C5": 1.5, "C5–N6": 1.32, "N6–C7": 1.51, "C7–C9": 1.53, "C7–C13": 1.53, "C5–N17": 1.4, "N17–C18": 1.52, "C18–C20": 1.52, "C18–C24": 1.54, "N17–Si28": 2.38, "Si28–I29": 2.55, "Si28–I30": 2.57}, "bader_charge_e": -0.47, "bader_charges_e": {"C1": 0.02, "C5": 0.94, "N6": -1.07, "C7": 0.28, "C9": 0.01, "C13": 0.02, "N17": -1.32, "C18": 0.28, "C20": 0.01, "C24": 0.02, "Si28": 0.94, "I29": -0.39, "I30": -0.37}, "work_function_eV": {"clean": 5.15, "with_it": 4.04}, "d_band_centre_of_the_bonded_atoms_when_clean_eV": -1.25, "largest_move_of_a_slab_atom_Å": 0.52, "wavenumbers_cm-1": "101i 21 36 48 58 65 71 85 92 101 126 142 153 158 165 177 194 196 210 219 241 294 302 323 327 347 378 385 403 435 446 501 567 607 701 748 779 860 885 900 913 926 936 969 997 1008 1090 1106 1106 1110 1140 1142 1232 1276 1293 1337 1340 1350 1355 1368 1374 1384 1406 1414 1416 1423 1425 1440 1443 1444 1459 1467 1510 2901 2935 2936 2938 2956 2960 2973 2994 2998 3003 3015 3017 3021 3028 3053 3066 3146", "structure_Å": "C1 0.00 0.00 4.18; H2 -0.18 -1.02 4.55; H3 0.99 0.30 4.50; H4 -0.72 0.67 4.66; C5 -0.15 0.06 2.69; N6 0.86 0.12 1.85; C7 2.28 0.10 2.40; H8 2.88 0.08 1.48; C9 2.64 -1.18 3.15; H10 3.73 -1.32 3.09; H11 2.35 -1.17 4.21; H12 2.18 -2.07 2.68; C13 2.72 1.38 3.12; H14 3.82 1.39 3.12; H15 2.38 1.46 4.16; H16 2.39 2.28 2.58; N17 -1.45 0.09 2.17; C18 -2.55 -0.68 2.90; H19 -3.41 -0.54 2.21; C20 -2.26 -2.17 2.98; H21 -3.16 -2.70 3.33; H22 -1.98 -2.59 2.01; H23 -1.45 -2.39 3.70; C24 -2.98 -0.17 4.28; H25 -2.45 -0.70 5.09; H26 -4.06 -0.39 4.40; H27 -2.86 0.90 4.42; Si28 -2.29 2.26 1.72; I29 -0.61 3.45 3.22; I30 -4.40 2.87 3.06; Co(s) 0.73 0.18 -0.17; Si(s) -1.51 0.03 0.23; Co(s) -2.47 2.02 -0.43; Si(s) -1.37 4.05 -0.06"}}, "notes": ["Whatever has over nine atoms other than H is in a wider cell than the rest. Each energy is taken against its own cell's clean slab."], "run_times": ["a search for a fragment's poses with the learned potential PET-MAD (174 atoms): 3,118 s on 16 vCPUs (Intel Xeon).", "a search for a step's saddles with the learned potential PET-MAD (174 atoms): 2,727 s on 16 vCPUs (Intel Xeon).", "rev-vdW-DF2 search for a saddle and its ends in our DFT code, with the learned potential PET-MAD choosing the steps (174 atoms): 4,832 s on 16 vCPUs (Intel Xeon).", "rev-vdW-DF2 relaxation of a slab in our DFT code (144 atoms): 66 s on 16 vCPUs (AMD EPYC).", "rev-vdW-DF2 single point on a slab in our DFT code, with a search for lower electronic states, 3 runs (144 to 174 atoms): 41 to 1,218 s each on 16 vCPUs (AMD EPYC).", "r²SCAN+rVV10 single point on a slab in our DFT code, with a search for lower electronic states, 2 runs (144 to 174 atoms): 256 to 882 s each on 16 vCPUs (AMD EPYC, Intel Xeon).", "optB88-vdW single point on a slab in our DFT code, with a search for lower electronic states, 2 runs (144 to 174 atoms): 76 to 121 s each on 16 vCPUs (AMD EPYC, Intel Xeon).", "RPBE single point on a slab in our DFT code, with a search for lower electronic states, 2 runs (144 to 174 atoms): 65 to 113 s each on 16 vCPUs (AMD EPYC).", "searches for saddles and their ends with a learned potential, and not DFT (174 atoms): 39 s on one shared H100.", "rev-vdW-DF2 force constants of an adsorbate by finite differences in our DFT code, 5 runs (174 atoms): 1,003 to 4,697 s each on 16 vCPUs (AMD EPYC, Intel Xeon)."]}